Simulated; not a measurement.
{"formula": "Y4BCl5", "space_group": "C2/m", "property": "relaxed structure and formation energy", "method": {"name": "r²SCAN+rVV10", "program": "dft"}, "notes": ["A learned potential took the relaxation's first steps, and DFT finished it. No distortion of lower symmetry was looked for, except any that an order of spins or orbitals brings, so the crystal may be unstable against one.", "The hull is built from a list of measured and predicted phases of these elements, in the same method. Most of those were relaxed by a learned potential and then loosely by DFT, which in a few left the potential's cell as it was.", "In our tests the cohesive energies of 22 transition metals missed by 0.4 eV per atom on average, and a compound carries its elements' errors in proportion.", "The states at the Fermi level are averaged over about 0.1 eV.", "A label such as Y1 counts that element's sites, in the structure's order.", "Our list of phases has no other structure of this formula, so none was compared."], "values": {"formation_energy_eV_per_atom": -2.008, "energy_above_hull_meV_per_atom": 10, "cohesive_energy_eV_per_atom": 5.03, "band_gap_eV": 0.0, "states_at_fermi_level_per_eV_per_atom": 0.35, "unenhanced_sommerfeld_coefficient_mJ_per_K2_per_mol_of_atoms": 0.82, "density_g_per_cm3": 3.75, "volume_Å3_per_atom": 24.08, "magnetic_order": "none", "dimensions_of_bonding": 3, "is_polar": false, "nearest_neighbours_Å": {"Y–B": 2.47, "Y–Cl": 2.72}, "neighbours": {"Y1": "1 B at 2.47 Å, 5 Cl (2 at 2.72, 2 at 2.78 and 1 at 2.92 Å) and 4 Y (2 at 3.53 and 2 at 3.57 Å) [YBCl₅ octahedron, angles 80 to 97°]", "Y2": "2 B at 2.55 Å, 4 Cl (1 at 2.78, 1 at 2.84 and 2 at 2.87 Å) and 5 Y (1 at 3.41, 2 at 3.53 and 2 at 3.57 Å) [YB₂Cl₄ octahedron, angles 83 to 96°]", "B": "6 Y (2 at 2.47 and 4 at 2.55 Å)", "Cl1": "4 Y at 2.87 Å", "Cl2": "4 Y (2 at 2.78, 1 at 2.84 and 1 at 2.92 Å)", "Cl3": "3 Y (2 at 2.72 and 1 at 2.78 Å)"}, "lowest_mixture_of_other_formulas": [{"formula": "Y3BCl3", "space_group": "I4_132", "share_of_atoms": 0.467, "formation_energy_eV_per_atom": -1.832, "structure_is_from": "the Materials Project"}, {"formula": "Y4BCl6", "space_group": "Pbam", "share_of_atoms": 0.367, "formation_energy_eV_per_atom": -2.152, "structure_is_by_analogy": true}, {"formula": "Y2Cl3", "space_group": "C2/m", "share_of_atoms": 0.167, "formation_energy_eV_per_atom": -2.239, "structure_is_from": "the Materials Project"}], "energy_above_that_mixture_meV_per_atom": 10}, "structure": {"cell": {"a": 16.946, "b": 3.802, "c": 7.719, "beta": 104.39}, "sites": [["Y", "4i", 0.1505, 0, 0.0861], ["Y", "4i", 0.5007, 0, 0.221], ["B", "2a", 0, 0, 0], ["Cl", "2c", 0, 0, 0.5], ["Cl", "4i", 0.3284, 0, 0.1618], ["Cl", "4i", 0.3305, 0, 0.6555]], "relaxed_in": "r²SCAN+rVV10", "before_relaxation": {"source": "a calculated one from the Open Quantum Materials Database", "space_group": "C2/m", "cell": {"a": 17.242, "b": 3.829, "c": 7.852, "beta": 103.39}, "sites": [["Y", "4i", 0.1477, 0, 0.0835], ["Y", "4i", 0.4989, 0, 0.2172], ["B", "2a", 0, 0, 0], ["Cl", "2c", 0, 0, 0.5], ["Cl", "4i", 0.3277, 0, 0.1567], ["Cl", "4i", 0.3349, 0, 0.663]]}}, "notes_on_the_results": {"notes": ["Through its 5 Cl, Y1 shares edges with 4 Y, and corners with 5 Y (Y–Cl–Y 79 to 178°). Through its 4 Cl, Y2 shares an edge with 1 Y, and corners with 9 Y (Y–Cl–Y 79 to 180°). That count leaves out B.", "The formation energy is relative to hcp Y (ferromagnetic in r²SCAN+rVV10, unlike the real metal; the moments lower that metal by about 40 meV per Y atom), α-rhombohedral B and Cl₂ molecules.", "The relaxed crystal is itself among the listed phases, one from OQMD.", "No lower state came from starting with parallel or opposed spins."], "on_the_method": {"known_error": "On compounds with a large volume per atom in our tests, it missed measured formation enthalpies by 0.06 eV per atom and volumes by 1.7% on average. Its competing phases and elements may have used any of our builds. Put on one zero, their energies agreed within 0.13 meV per atom in nine of ten, but about one magnetic run in fifty ended in another state."}}, "run_times": {"relaxation_and_ground_state": ["The learned potential PET-MAD, first guess at the structure, which DFT may not use (10 atoms): 19 s on 4 vCPUs (AMD EPYC).", "r²SCAN+rVV10 single point, 2 runs (10 atoms, spin-polarised): 5 s (96 k-points, light settings) and 7 s (36 k-points) on 16 vCPUs.", "r²SCAN+rVV10 single point, 10 runs: from 4 s (10 atoms, 96 k-points, light settings) to 40 s (10 atoms, 96 k-points, spin-polarised, light settings) on 4 vCPUs, summing to 3.5 min.", "r²SCAN+rVV10 single point (20 atoms, 60 k-points, spin-polarised, light settings): 3 s on one H100 GPU.", "r²SCAN+rVV10 relaxation (10 atoms, 160 k-points, 6 steps): 4 s on one H100 GPU.", "r²SCAN+rVV10 single point with band energies (10 atoms, 200 k-points, bands at 282 k-points): 7 s on 16 vCPUs (AMD EPYC).", "Together these used 20 vCPU-minutes and 7 s of an H100."]}}